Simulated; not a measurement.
{"formula": "RbInPo2", "space_group": "I4/mcm", "property": "electric field gradients and quadrupole couplings", "method": {"name": "r²SCAN+rVV10", "program": "dft", "known_error": "In our tests on 74 crystals, 83 quadrupole couplings of various elements lay typically 10% from the measured ones, and within 25% four times in five, though small ones can be far off."}, "notes": ["The gradients are for atoms at rest. Vzz is the tensor's principal value of largest size. A coupling is the size of eQVzz/h, for the isotope's tabulated quadrupole moment Q (Stone, IAEA, INDC(NDS)-0833, 2021).", "Spin–orbit coupling is left out, which can move the gradients at and beside In and Po. In our tests it moved some heavy elements' by next to nothing, and Bi's in Bi₂Se₃ by over half.", "We haven't compared a gradient at Po with measurement, so the known error doesn't cover it.", "The remaining notes are on the crystal's structure and ground state.", "Nearly all the compounds of Po from which the hull is built are copies of like elements' compounds, so a missing competing phase is likelier than usual.", "Without spin–orbit coupling, the gap in r²SCAN+rVV10 of a compound of Pb, Bi or Po can be far wider than the real one, as it is in PbTe and Bi₂Te₃.", "With spin–orbit coupling a gap in r²SCAN+rVV10 is usually too narrow, so it needn't be nearer the real one than the gap without."], "values": {"sites": {"Rb": {"Vzz_1e21_V_per_m2": 3.65, "asymmetry": 0.0, "isotope": "87Rb", "quadrupole_coupling_size_MHz": 11.8, "highest_NQR_line_MHz": 5.89}, "In": {"Vzz_1e21_V_per_m2": -1.66, "asymmetry": 0.0, "Vzz_axis": "along c", "isotope": "115In", "quadrupole_coupling_size_MHz": 31.0, "highest_NQR_line_MHz": 5.17}, "Po": {"Vzz_1e21_V_per_m2": -87.9, "asymmetry": 0.27}}}, "structure": {"cell": {"a": 9.002, "c": 7.53}, "sites": [["Rb", "4a", 0, 0, 0.25], ["In", "4b", 0, 0.5, 0.25], ["Po", "8h", 0.1756, 0.6756, 0]], "relaxed_in": "r²SCAN+rVV10", "starting_structure": "a guess, made by putting other elements into another crystal's structure, with its cell estimated from like compounds, by learned potentials and a fit to DFT's volumes"}, "ground_state": {"method": "r²SCAN+rVV10", "program": "dft", "energy_above_hull_meV_per_atom": 0, "magnetic_order": "none"}, "notes_on_the_results": {"notes": ["By Löwdin's projections, In's p orbital along the axis of Vzz holds 0.55 electrons, and the two across it 0.59 each on average. These counts move charge from anions to cations, so they compare only between sites with like neighbours, and to about 0.03 electron. In our tests an imbalance of under 0.2 electron followed the gradient poorly.", "The remaining notes are on the crystal's structure and ground state.", "An estimate puts this formula's other structure higher. It rests on a stored DFT result in the DFT code's r²SCAN, shifted by a fit to the scale of the DFT code's r²SCAN+rVV10. Only the shift depends on a structure that a learned potential relaxed."]}, "run_times": {"this_property": ["r²SCAN+rVV10 single point with electric field gradients (8 atoms, 5×5×5 k-mesh): 13 s on 4 vCPUs (Intel Xeon).", "r²SCAN+rVV10 single point (8 atoms, 5×5×5 k-mesh): 21 s on 4 vCPUs (Intel Xeon).", "Together these used 2.3 vCPU-minutes."]}}